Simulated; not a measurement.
{"formula": "LiEuAsS3", "space_group": "P2_1/c", "property": "dielectric response", "method": {"name": "PBEsol+U (U = 8.8 eV on Eu) perturbation theory, at 0 K, in its magnetic order", "program": "our DFT code", "known_error": "In our tests of PBEsol on magnetic insulators, nearly all with a U, the electronic permittivity was typically 17% above the measured one (17 crystals, whose mean errors ran from 5 to 40%), and the static one typically 15% off, mostly too high, and at worst by about 43% (19, many measured at room temperature)."}, "notes": ["HSE06, or a U, can also open a gap in a crystal that is really a metal, and an insulator's response then doesn't apply to it.", "The indices and the reflectance, at normal incidence, hold well below the gap and above the vibrations, and the polarisability is by Clausius and Mossotti's relation. A single permittivity is a mean over directions, and the single index and the reflectance follow from the mean electronic permittivity. The principal indices are listed lowest first, and the birefringence is their spread.", "Tensors have x along a and y in the plane of a and b, and a Born tensor is that of the atom at its site's listed position, with a row for each direction of the field. An element's sites are numbered in the structure's order.", "The listed frequencies are harmonic, at Γ and transverse, with each degenerate set given once. Stability away from Γ wasn't calculated.", "The remaining notes are on the crystal's structure and ground state.", "r²SCAN can make the volume of a compound of divalent Eu 5% too small.", "r²SCAN can choose the wrong magnetic order in a metal."], "caution": "Some of these results are doubtful; see the notes after them.", "values": {"static_permittivity": 13.2, "electronic_permittivity": 6.86, "ionic_permittivity": 6.34, "refractive_index": 2.62, "principal_refractive_indices": [2.495, 2.601, 2.755], "birefringence": 0.26, "reflectance_below_the_gap": 0.2, "electronic_polarisability_Å3_per_formula_unit": 20.1, "static_permittivity_tensor": [[14.3, 0, 1.4], [0, 13.2, 0], [1.4, 0, 12.0]], "electronic_permittivity_tensor": [[7.3, 0, 0.56], [0, 6.76, 0], [0.56, 0, 6.52]], "born_charges_e": [{"site": "Li", "mean": 1.24, "tensor": [[1.19, -0.07, -0.07], [-0.06, 1.49, -0.07], [-0.02, -0.04, 1.05]]}, {"site": "Eu", "mean": 2.56, "tensor": [[2.67, -0.22, 0.06], [0.06, 2.27, -0.12], [-0.03, -0.12, 2.73]]}, {"site": "As", "mean": 2.15, "tensor": [[2.02, -0.1, 0.82], [-0.26, 2.61, 0.37], [0.85, 0.13, 1.8]]}, {"site": "S1", "mean": -2.01, "tensor": [[-3.01, 0.07, -0.33], [0.05, -1.57, 0.1], [-0.63, 0.03, -1.47]]}, {"site": "S2", "mean": -1.88, "tensor": [[-1.22, 0.41, -0.28], [0.15, -2.26, 0.35], [-0.08, 0.41, -2.15]]}, {"site": "S3", "mean": -2.05, "tensor": [[-1.65, 0.1, -0.2], [-0.07, -2.54, 1.01], [-0.09, 0.54, -1.96]]}], "infrared_active_frequencies_cm-1": [38, 54, 72, 80, 81, 94, 99, 107, 112, 130, 134, 148, 150, 180, 181, 186, 192, 206, 209, 218, 225, 234, 235, 244, 252, 306, 307, 322, 337, 353, 353, 361, 373], "permittivity_that_each_adds": [0.15, 0.01, 0.52, 0.2, 0.16, 0.54, 0.07, 0.12, 0.01, 0.0, 0.2, 0.22, 0.2, 0.32, 0.17, 0.57, 0.0, 0.18, 0.03, 0.11, 0.01, 0.09, 0.04, 0.27, 0.77, 0.13, 0.6, 0.22, 0.16, 0.04, 0.07, 0.1, 0.07], "other_optical_frequencies_cm-1": [58, 61, 63, 65, 69, 75, 77, 81, 93, 99, 108, 115, 130, 131, 159, 159, 171, 179, 189, 190, 206, 207, 224, 227, 241, 242, 246, 266, 305, 313, 324, 326, 338, 354, 366, 391], "highest_polar_longitudinal_frequency_cm-1": 393}, "structure": {"cell": {"a": 5.705, "b": 13.14, "c": 7.166, "beta": 104.78}, "sites": [["Li", "4e", 0.2113, 0.2069, 0.4304], ["Eu", "4e", 0.1718, 0.5803, 0.7657], ["As", "4e", 0.3766, 0.5966, 0.3346], ["S", "4e", 0.2149, 0.1275, 0.116], ["S", "4e", 0.2428, 0.7148, 0.106], ["S", "4e", 0.3019, 0.045, 0.6433]], "relaxed_in": "r²SCAN", "starting_structure": "a measured one from the Crystallography Open Database"}, "ground_state": {"method": "r²SCAN", "program": "our DFT code", "energy_above_hull_meV_per_atom": 25, "magnetic_order": "ferromagnetic", "kind_of_order_is_decided_in_this_method": false}, "notes_on_the_results": {"notes": ["In r²SCAN the gap is under 0.3 eV, so the crystal was relaxed again in PBEsol+U, with a U of 8.8 eV on Eu. These results are for that crystal, and the structure that is given is the one from which it began. The new cell is 2.0% smaller, and its gap on the k-mesh is 1.35 eV.", "The k-mesh may be coarse for the vibrations. It wasn't refined further, since a small error in their forces would change the static permittivity by under 4%.", "The least direct gap is only 1.28 eV in PBEsol+U, whose gaps are usually too narrow, so the electronic permittivity and the figures that grow with it may be too large. In our tests r²SCAN's ε∞ was 7% above measurement in GaAs, but 29% in Cu₂O, whose band edge has d states.", "Of the 6.34 that the ions add to the mean permittivity, 0.77 comes from the vibration at 252 cm⁻¹ (kinetic energy 78% Li and 20% S), 0.60 from that at 307 cm⁻¹ (68% S and 32% As) and 0.57 from that at 186 cm⁻¹ (68% Li and 29% S). The lowest vibration that adds 0.1 or more is at 38 cm⁻¹ (64% Eu, 20% S and 15% As), and adds 0.15. The polar vibrations' mean frequency, weighted by what each adds and taken over inverse squares, is 119 cm⁻¹.", "The lowest optical vibration's kinetic energy is 64% Eu, 20% S and 15% As, and the highest one's 52% S, 32% Li and 15% As.", "The crystal has no gap in r²SCAN, and a separate run found one of 1.22 eV in HSE06. With divalent europium this gap depends on the code: VASP's is usually about 0.3 eV narrower than our DFT code's.", "With so narrow a gap the electronic permittivity can be far off.", "The structure's symmetry forbids piezoelectricity.", "The remaining notes are on the crystal's structure and ground state.", "The magnetic order is undecided, since the lowest states are too close to rank with confidence.", "r²SCAN puts europium's filled 4f states too high, which often closes a gap, and then makes its magnetic order unreliable. In that functional the crystal's electrons nearly fill whole bands, so the real one may well be a semiconductor."]}, "run_times": {"this_property": ["Our DFT code, PBEsol+U single point (24 atoms, 24 k-points, spin-polarised): 52 s on 4 vCPUs (Intel Xeon).", "Our DFT code, PBEsol+U single point (24 atoms, 80 k-points, spin-polarised): 40 s on 16 vCPUs (Intel Xeon).", "Our DFT code, PBEsol+U relaxation (24 atoms, 24 k-points, spin-polarised, 8 steps): 15 s on 16 vCPUs (AMD EPYC).", "Our DFT code, PBEsol+U single point with band energies, 3 runs (24 atoms, 80 k-points, spin-polarised): from 19 s (bands at 36 k-points) to 78 s (bands at 40 k-points) on 16 vCPUs, summing to 2.8 min.", "Our DFT code, PBEsol+U DFPT Γ-point phonons, permittivity and Born charges with their ground state (24 atoms, 48 k-points, further k-points of its own for the field's response, spin-polarised): 12 min on 16 vCPUs (Intel Xeon).", "Together these used 4.2 vCPU-hours."]}}